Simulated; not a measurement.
{"formula": "Li4TaNb3O12", "space_group": "R3", "property": "point defect", "of": {"defect": "Li vacancy", "site": ["Li", "3a", 0, 0, 0.248]}, "method": {"name": "r²SCAN supercell at one k-point, searched from several starting structures in PBEsol, corrected for its size, and set against HSE06's band edges, with the energies of the states that are stable or nearly so from a larger supercell of 220 atoms", "program": "VASP 6.6.1, with our DFT code for the band edges and the permittivity, and pydefect 0.10.1 for the correction", "known_error": "This sort of defect wasn't checked systematically, but donors' levels deeper than 0.1 eV were 0.4 eV from measured ones on average, and anion vacancies' 0.6 eV; formation energies were 0.5 eV off for Schottky and Frenkel pairs, nearly all in halides, and a like calculation of neutral oxygen vacancies was 0.8 eV off; those tests had no larger supercell."}, "notes": ["The remaining notes are on the crystal's structure and ground state.", "In a wide-gap oxide of Ti, V, Nb, Ta, Mo or W, the gap in r²SCAN is typically 0 to 15% below the measured edge of absorption, by our tests."], "caution": "Some of these results are doubtful; see the notes after them.", "structure": {"cell": {"a": 5.137, "c": 27.725}, "sites": [["Li", "3a", 0, 0, 0], ["Li", "3a", 0, 0, 0.248], ["Li", "3a", 0, 0, 0.4984], ["Li", "3a", 0, 0, 0.7486], ["Ta", "3a", 0, 0, 0.3573], ["Nb", "3a", 0, 0, 0.1076], ["Nb", "3a", 0, 0, 0.6077], ["Nb", "3a", 0, 0, 0.8577], ["O", "9b", 0.0099, 0.3783, 0.4732], ["O", "9b", 0.0105, 0.6318, 0.723], ["O", "9b", 0.0101, 0.6316, 0.2232], ["O", "9b", 0.0108, 0.3799, 0.9732]], "relaxed_in": "r²SCAN", "starting_structure": "an ordered model of a disordered alloy, made by putting other elements into a structure from the Materials Project or the Crystallography Open Database and relaxing it with the learned potential PET-OMat"}, "values": {"host_band_gap_eV": 5.03, "stable_charges": null, "transition_levels": [{"charges": "+2/+1", "above_valence_band_eV": null, "below_conduction_band_eV": null}, {"charges": "+1/-1", "above_valence_band_eV": null, "below_conduction_band_eV": null}], "formation_energy_with_fermi_level_at_valence_band_top_eV": {"+2": 0.24, "+1": null, "-1": 3.14}, "formation_energy_with_fermi_level_in_mid_gap_eV": 0.62, "growth_for_these_energies": {"favours_the_defect": "most", "chemical_potentials_from_elements_at_0_K_eV": {"Li": -3.24}, "in_equilibrium_with": ["O₂ gas at 1000 K and 1 bar", "solid LiTaO₃ from the Materials Project", "solid LiNb₃O₈ from the Materials Project"]}, "opposite_growth": {"chemical_potentials_from_elements_at_0_K_eV": {"Li": -1.74}, "in_equilibrium_with": ["solid LiTaO₃ from the Materials Project", "solid Li₃NbO₄ from the Materials Project", "solid LiNbO₂ from the Materials Project"], "adds_to_formation_energy_eV": 1.5}, "unpaired_electrons": {"+2": 1, "+1": 0, "-1": 0}}, "ground_state": {"method": "r²SCAN", "program": "our DFT code", "energy_above_hull_meV_per_atom": 1, "magnetic_order": "none"}, "notes_on_the_results": {"notes": ["Charges from +3 to −1 were calculated, in a supercell of 80 atoms whose images lie 10.3 Å apart. There, at one mean-value k-point, away from Γ, VASP relaxed 41 defect structures with PBEsol, and then, with r²SCAN, the best at each charge that the defect held. A relaxation stops, often at its first step in the second functional, once it is predicted to gain under 4 meV more in the first or 8 meV in the second, and that gain is counted. One that runs out of steps may have up to 50 meV left. The size correction (after Kumagai and Oba) uses a static permittivity of 26 to 41 by axis. Each of three sites of Li had its own search through the charges. The numbers here are for the site Li2, on which the defect costs least in r²SCAN, to within 0.1 eV, in mid-gap. Of the four sites that Li has, only three were calculated.", "Aligned by the mean electrostatic potential, HSE06's valence-band top lies 0.72 eV below r²SCAN's, and its conduction-band bottom 0.37 eV above r²SCAN's, whose gap is 3.94 eV with the supercell's settings. These values leave out spin–orbit coupling, which narrows the ground state's gap by 0.05 eV. Unless it is said below, a deep level stays put while those edges move, so its depth changes by that edge's shift.", "With r²SCAN, VASP also relaxed the states that are stable or nearly so in a larger supercell, of 220 atoms whose images lie 13.6 Å apart, and corrected them likewise. That changed their energies by −0.09 eV at +2, −0.01 eV at +1, 0.00 eV at 0 with the hole trapped, +0.02 eV at 0 with the hole trapped in another way and −0.02 eV at −1. The results include those changes, while the structures, the relaxation that follows a capture and any other state's energy are the first cell's. Counting from the valence-band top, the first cell alone gave (+2/−1) at 0.94 eV. Not all of that is settled.", "At a charge of −1, its 6 nearest O (at first 2.04 to 2.26 Å away) move about 0.1 Å outwards. At a charge of +2, with one unpaired electron and 85% of the atoms' spin on two O, its 6 nearest O (at first 2.04 to 2.26 Å away) move by up to 0.2 Å outwards and 0.4 Å inwards.", "These energies put the crystal 1 meV per atom above its competing phases of other formulas, which is within the functional's error, so it is taken as level with them, which narrows the chemical potentials' range or fixes them.", "The following capture's numbers are only for information, and aren't settled, since one of its two states is never stable. At a charge of 0 the defect can capture an electron from the conduction-band bottom, which frees 4.21 eV. The atoms then move, by 2.8 amu^½ Å in mass-weighted distance, and give 1.26 eV to phonons, so the emission peaks at 2.95 eV. Of that relaxation, 0.36 eV is the correction for the cell's size, mostly for the ions' polarisation beyond it. The motion and its forces are only those within the cell. By the forces that set off that motion, the phonons' mean energy is 60 meV, and so the Huang–Rhys factor is 21. That makes the band 0.65 eV wide at half its height in the cold, and 0.71 eV at 300 K. The two states' parabolas cross 1.7 eV up, which is the classical barrier to capture without light. Any error in HSE06's gap passes into these energies. This capture is at the level (0/−1), 0.82 eV above the valence-band top and 4.21 eV below the conduction-band bottom. That isn't among the levels above, since the state at a charge of 0 misses being stable by 0.14 eV where it comes nearest. In that state the hole traps itself. 63% of its orbital is on one O, with 13% on another O nearby. The first O's 2 bonds to Nb, of 1.88 to 2.06 Å, lengthen by between 0.06 and 0.21 Å, and its bond to Li, of 2.19 Å, shortens by 0.09 Å.", "The levels on the other sites are only for information, and are from r²SCAN's energies in the first supercell, counted from HSE06's valence-band top. On Li1 it costs 0.02 eV more in mid-gap, and has (+2/−1) at 0.94 eV. On Li3 it costs 0.04 eV more in mid-gap, and has (+2/−1) at 1.01 eV.", "The closed shell at a charge of +1 came out unstable beside a stable open one, from whose structure it wasn't started. So a lower form or spin of it may have been missed, and its energy and levels aren't settled.", "These numbers aren't settled, and are only for information. The charges that came out stable are +2 and −1. With the Fermi level at the valence-band top, the formation energy came out at 1.45 eV at a charge of +1. Counted from the valence-band top, the runs put the level (+2/−1) at 0.97 eV.", "With the Fermi level at the valence-band top, the formation energy is 2.31 eV at a charge of 0. By these runs that charge is never stable.", "O₂ is taken as no richer than at 1000 K and 1 bar, and all else is at 0 K. With the Fermi level less than 1.90 eV below the conduction-band bottom its energy is below zero, so it would form until it had pushed the Fermi level back.", "Its structure at a charge of +1 isn't described here, and may differ by bonds that are broken or made. An element's sites are numbered in the order in which the structure lists them. In such a compound of Nb and Ta, HSE06's gap may be too wide as well as too narrow, and the levels' depths err with it. The edges' error also passes into the formation energies of charged states, and of those with a shallow or localised carrier."]}, "run_times": {"this_property": ["Our DFT code, r²SCAN single point (20 atoms, 49 k-points): 5 s on 4 vCPUs (AMD EPYC 9R45).", "Our DFT code, HSE06 single point with band energies (20 atoms, 32 k-points, bands at 6 k-points): 65 s on 16 vCPUs (AMD EPYC).", "Our DFT code, r²SCAN single point with band energies (20 atoms, 108 k-points, bands at 4 k-points): 17 s on 4 vCPUs (AMD EPYC).", "Our DFT code, r²SCAN DFPT Γ-point phonons, permittivity and Born charges with their ground state (20 atoms, 49 k-points, further k-points of its own for the field's response): 37 s on 16 vCPUs (AMD EPYC).", "pydefect, finite-size charge corrections, 71 runs: 2 to 5 s each on 4 vCPUs, summing to 2.7 min.", "Its runs, timed or not, include those on the perfect crystal, and any on an element, but not those behind its hull of competing phases."]}}